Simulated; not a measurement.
{"series": "The Si adatom on HfSi2 (C49)", "what_changes": "the face", "about": "These values are gathered from the members' own records, and the series may have further members that aren't given here. A pair of members is compared in the methods that have both. The methods disagree on it if two put it in opposite orders, each by more than any stated margin, and it's otherwise too close to tell if one is within that margin. Signs are counted likewise. A percentage is null where the mean size is within the margin. Agreement between methods doesn't show that they're right.", "quantities": [{"quantity": "its migration barrier in the easiest direction, in eV", "methods_and_checks": ["Plane-wave DFT, on the structures of each member's meta-GGA, which began from a learned potential's search. PBEsol and RPBE are single points. A migration barrier is the highest saddle of the lowest route found on which the defect advances without end, over the lowest form that has the same atoms, which needn't lie on that route. The faces are bare and relaxed, and are ideal cuts unless a note says otherwise. A plane's energy here is the mean of an ideal cut's two sides, so a single face of another plane can be lower. This method missed its lab check. The main method differed from 11 measured barriers of a metal's own adatom, on faces of Al, Cu, Ir, Rh and W, by 22% on average (9 too high), and gave no value for 1 more. Our limit for passing is 20%. Vacancies, formation energies and compounds' faces are unchecked."], "members": [{"member": "(001)", "note": "Its cell has 90 sites. From the route's own lowest form its barrier is 0.12 eV in r²SCAN. The potential's search left paths untried or unsettled that might be lower. In r²SCAN the Si adatom on (001) forms for under 0.15 eV, so in equilibrium this face wouldn't stay as it was cut.", "r²SCAN": 0.54, "PBEsol": 0.42, "RPBE": 0.52}, {"member": "(021)", "note": "Its cell has 90 sites. From the route's own lowest form its barrier is 0.08 eV in r²SCAN. We chose this cut among ideal ones. In r²SCAN the Si adatom on (021) forms for under 0.15 eV, so in equilibrium this face wouldn't stay as it was cut.", "r²SCAN": 0.35, "PBEsol": 0.19, "RPBE": 0.31}, {"member": "(021), in a rearranged cut"}]}]}